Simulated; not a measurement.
{"formula": "Na2WO4", "space_group": "Fd-3m", "property": "relaxed structure and ground state", "method": {"name": "LAK", "program": "VASP 6.6.1", "in_general": "The crystal is relaxed with density functional theory in VASP, a plane-wave PAW code, using LAK, a meta-GGA functional, with spin. DFT starts from a learned potential's guess (PET-MAD or PET-OMat) where that lies near the starting structure, and from the starting structure too where the guess goes far. A few collinear magnetic orders are tried wherever a moment survives, and the relaxation keeps the starting symmetry unless such an order lowers it. All this is at 0 K, for perfectly ordered crystals, without zero-point energy, spin–orbit coupling, a Hubbard U or long-range dispersion forces. VASP gives the energies, forces and stresses, and our own optimiser moves the atoms and the cell, with the stress corrected for the finite cutoff."}, "structure": {"origin_choice": 2, "cell": {"a": 9.055}, "sites": [["Na", "16c", 0, 0, 0], ["W", "8b", 0.375, 0.375, 0.375], ["O", "32e", 0.2609, 0.2609, 0.2609]], "relaxed_in": "LAK", "starting_structure": "a measured one from the Crystallography Open Database", "before_relaxation": {"space_group": "Fd-3m", "origin_choice": 2, "cell": {"a": 9.13}, "sites": [["Na", "16c", 0, 0, 0], ["W", "8b", 0.375, 0.375, 0.375], ["O", "32e", 0.2622, 0.2622, 0.2622]]}}, "values": {"volume_Å3_per_atom": 13.26, "density_g_per_cm3": 5.26, "formation_energy_eV_per_atom": -2.442, "band_gap_eV": 5.84, "least_direct_gap_eV": 5.84, "magnetic_order": "none"}, "measured": ["Measured at 298 K: a = 9.130 Å (Fortes, Acta Crystallographica E, 2015; COD 2240656). The relaxed volume is 2.4% smaller. In the measured cell, the relaxed fractional coordinates put every atom within 0.03 Å of its measured place."], "notes_on_the_results": {"notes": ["Relaxed Na₂WO₄: space group Fd-3m, 14 atoms in the primitive cell, 13.26 Å³ per atom, 5.26 g/cm³", "Neighbours: Na has 6 O at 2.37 Å [NaO₆ octahedron, angles 85 to 95°]. W has 4 O at 1.79 Å [WO₄ tetrahedron]. O has 1 W at 1.79 Å and 3 Na at 2.37 Å. The shortest Na–Na distance is 3.20 Å, Na–W 3.75 Å and W–W 3.92 Å.", "Formation energy: −2.442 eV per atom, from bcc Na (space group Im-3m), bcc W (space group Im-3m) and O₂ molecules.", "Magnetism: no moments survive from a start with parallel spins.", "Band gap (LAK): 5.84 eV, direct, at Γ. The conduction bands are as low at a point near k = (0.63, 0, 0), to within 0.01 eV. Here k is in the reciprocal axes of the conventional cell."]}, "run_times": {"this_calculation": ["VASP, LAK single point, 2 runs (14 atoms): 2.6 min (5×5×5 k-mesh) and 16 min (3×3×3 k-mesh, spin-polarised, light settings) on 4 vCPUs (AMD EPYC).", "The learned potential PET-OMat, finite-difference Hessian to precondition DFT's relaxation (14 atoms): 9 s on 4 vCPUs (AMD EPYC).", "VASP, LAK relaxation (14 atoms, 3×3×3 k-mesh, 3 steps): 7.1 min on 4 vCPUs (AMD EPYC).", "VASP, LAK single point with band energies (14 atoms, 4×4×4 k-mesh, bands at 40 k-points): 7.0 min on 4 vCPUs (AMD EPYC).", "Together these used 2.2 vCPU-hours."]}}